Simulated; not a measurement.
{"formula": "Cs3Rb2UO6", "space_group": "C2/m", "property": "orbital make-up of the electronic states", "method": {"name": "r²SCAN, with Löwdin's projections of the states", "program": "our DFT code", "known_error": "In our tests on 61 crystals, our DFT code and VASP agreed within 0.05 eV on a centre and 1 point on a share nine times in ten, but another choice of orbitals often changes a share by 10 to 60% of itself, and typically moves a centre by 0.1 eV, or by 0.3 for an early metal's d and 0.7 for a metal's p."}, "notes": ["Our DFT code projects the states on free atoms' orbitals, made orthogonal by Löwdin's method, and our own script averages over energy, so counts and shares are approximate.", "A shell's centre is the mean energy of the middle 80% of its filled states, over all its element's atoms, and its marks are the means around their 10% and 90% points. Its count includes its share of the bonds, so a formally empty shell has one too.", "What a shell has below the lowest energy that is counted, as in the 2s bands of N, O and F, is left out, so its count can be short.", "Energies are from the Fermi level, and states are counted down to −12 eV, or −17 for Cs 5p and Rb 4p. A shell may have gaps between its marks, so its centre is a mean and needn't be a level. Weight in a distant band can pull a mark far out, and the centre too.", "In reality the 5f states of U are much changed by spin–orbit coupling and by correlation, which are left out, so their figures are only a rough guide.", "Densities of states are of both spins, and are converged to about 5%, except beside narrow peaks and in dips. Those at the Fermi level are averaged over about 0.1 eV, so beside a steep edge they take in its tail.", "The empty d shells of Cs and Rb aren't projected on, though those of Ca, Sr and Ba are. So the other atoms' figures take in part of that weight, and can read up to about a fifth higher than they would beside one of those three.", "The rest of the states lies in shells that aren't named, such as most elements' outer s, or in no orbital, as between the atoms. Most metals' empty p shells aren't projected on, so their neighbours' counts and shares take in part of that weight.", "The d shell of U is wide enough to take in part of the neighbours' states, so its weight in the filled states and at the Fermi level can be too high.", "These states are calculated without spin–orbit coupling, which would split Cs 5p and Rb 4p.", "The remaining notes are on the crystal's structure and ground state.", "Without a U, r²SCAN can turn an insulating oxide or halide with moments into a metal.", "r²SCAN can give a metal moments that are too large, or that the real one lacks, and can choose the wrong order."], "caution": "The crystal's structure or ground state is in some doubt; see the notes after the results.", "structure": {"cell": {"a": 6.865, "b": 11.811, "c": 6.998, "beta": 108.42}, "sites": [["Cs", "2a", 0, 0, 0], ["Cs", "4g", 0, 0.3286, 0], ["Rb", "4h", 0, 0.1658, 0.5], ["U", "2d", 0, 0.5, 0.5], ["O", "4i", 0.3226, 0, 0.693], ["O", "8j", 0.1834, 0.3791, 0.6839]], "relaxed_in": "r²SCAN", "starting_structure": "a calculated one from the Alexandria database"}, "values": {"filled_shells": {"Cs 5p": {"electrons_per_atom": 5.9, "centre_eV": -7.96, "lower_mark_eV": -8.7, "upper_mark_eV": -7.4}, "Rb 4p": {"electrons_per_atom": 6.0, "centre_eV": -9.96, "lower_mark_eV": -10.2, "upper_mark_eV": -9.7}, "U 6d": {"electrons_per_atom": 1.8, "centre_eV": -2.57, "lower_mark_eV": -4.5, "upper_mark_eV": -2.2}, "U 5f": {"electrons_per_atom": 2.5, "centre_eV": -1.55, "lower_mark_eV": -2.0, "upper_mark_eV": -0.6}, "O 2p": {"electrons_per_atom": 4.8, "centre_eV": -1.51, "lower_mark_eV": -2.8, "upper_mark_eV": -0.4}}, "states_at_the_fermi_level_per_eV_per_atom": 0.24, "mean_states_per_eV_per_atom_in_ranges_from_the_fermi_level": {"−1.5 to 0 eV": 0.87, "−0.3 to 0 eV": 0.59, "0 to 0.3 eV": 0.28, "0 to 1.5 eV": 0.056}, "shares_at_the_fermi_level_percent": {"O 2p": 80, "U 5f": 8, "the rest": 12}, "states_at_the_fermi_level_per_eV_per_atom_of_its_element": {"U 6d": 0.001, "U 5f": 0.23, "O 2p": 0.39}}, "ground_state": {"method": "r²SCAN", "program": "our DFT code", "energy_above_hull_meV_per_atom": 47, "magnetic_order": "ferromagnetic", "kind_of_order_is_decided_in_this_method": false}, "notes_on_the_results": {"notes": ["Within 1.5 eV of the Fermi level the density of states, per eV and atom and averaged over about 0.1 eV, is highest (1.82) at −0.50 eV. It stays above half of that from −0.72 to −0.23 eV. Within 1.5 eV of the Fermi level it is lowest (0.000) at +1.35 eV.", "The remaining notes are on the crystal's structure and ground state.", "The magnetic order is undecided, since a rougher run with opposed spins, which are slight within the atomic spheres, ended near or below parallel spins and wasn't followed up.", "The ground state's Fermi level lies about 0.2 eV below a gap of about 2.2 eV, with 1 hole between them for every 12 atoms.", "Spin–orbit coupling takes the ground state's density of states at the Fermi level from 0.24 to 0.36 per eV per atom."]}, "run_times": {"this_property": ["Our DFT code, r²SCAN single point with density of states (12 atoms, 6×6×6 k-mesh, 1,440-point k-mesh for the density of states, spin-polarised): 2.0 min on 16 vCPUs (Intel Xeon)."]}}